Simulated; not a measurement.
{"formula": "Mg2GeO4", "space_group": "Fd-3m", "property": "point defect", "of": {"defect": "interstitial Mg"}, "method": {"name": "HSE06 supercell at one k-point, with the atoms held where r²SCAN left them after a search in PBEsol, and corrected for its size", "program": "VASP 6.6.1, with our DFT code for the band gap and the permittivities, and pydefect 0.10.1 for the correction", "known_error": "This sort of defect wasn't checked systematically, but donors' levels deeper than 0.1 eV were 0.3 eV from measured ones on average, and anion vacancies' 0.5 eV."}, "notes": ["Charges from +2 to 0 were calculated, in a supercell of 84 atoms whose images lie 10.1 Å apart. There, at one mean-value k-point, away from Γ, VASP relaxed six defect structures with PBEsol, and then, with r²SCAN, the best at each charge that the defect held. A relaxation stops, often at its first step in the second functional, once it is predicted to gain under 4 meV more in the first or 8 meV in the second, and that gain is counted. One that runs out of steps may have up to 50 meV left. The size correction (after Kumagai and Oba) uses a static permittivity of 8.0.", "Only its likeliest places were calculated, so a lower one may have been missed. Only the nearest neighbours are listed, so longer bonds may be left out.", "The remaining notes are on the crystal's structure and ground state.", "The measured crystal that matches it was made under high pressure, and may be only metastable at normal pressure.", "The gap in r²SCAN is typically 20 to 30% too narrow, by our tests."], "caution": "Some of these results are doubtful; see the notes after them.", "values": {"host_band_gap_eV": 5.22, "stable_charges": [2, 0], "further_charges_may_be_stable": true, "transition_levels": [{"charges": "+2/0", "above_valence_band_eV": 3.95, "below_conduction_band_eV": 1.27}]}, "structure": {"origin_choice": 2, "cell": {"a": 8.248}, "sites": [["Mg", "16c", 0, 0, 0], ["Ge", "8b", 0.375, 0.375, 0.375], ["O", "32e", 0.2502, 0.2502, 0.2502]], "relaxed_in": "r²SCAN", "starting_structure": "a measured one from the Crystallography Open Database"}, "ground_state": {"method": "r²SCAN", "program": "our DFT code", "energy_above_hull_meV_per_atom": 0, "magnetic_order": "none"}, "notes_on_the_results": {"notes": ["VASP then ran HSE06 on three of the defect's structures and on the perfect cell, with the atoms held. Those are the states that were stable in r²SCAN or might become so, and the hybrid hasn't tested any other charge. The valence-band top is the perfect cell's highest level, moved by r²SCAN's step from its k-point to the true top, and the gap of 5.2 eV is HSE06's by our DFT code.", "As the Fermi level rises through the gap, the defect's charge goes from +2 to 0. (+2/0) lies 3.95 eV above the valence-band top and 1.27 eV below the conduction-band bottom. It takes more than one electron at once (negative U), and there the charge +1 lies 0.28 eV higher. No negative state was found to be stable in the gap.", "Counting from the valence-band top, the study from r²SCAN's energies, in the same gap, has (+2/0) at 3.91 eV.", "At a charge of +2, it has 6 O at 2.01 Å and 2 Ge at 2.20 Å. At a charge of 0, it has 6 O at 1.97 to 2.21 Å and 2 Ge at 2.25 to 2.34 Å, and one Ge atom has moved 0.8 Å away from it.", "No run was made at a negative charge, since the search stops where PBEsol shows no level of the defect's own for more electrons, so such a state isn't ruled out.", "HSE06 often makes so wide a gap too narrow, by a few tenths of an eV or, in the widest, by over 2 eV, so levels may lie further from one edge or both than is given, and one just inside the true gap may be missed.", "The remaining notes are on the crystal's structure and ground state.", "Learned potentials relaxed some other structures of this formula and put them higher, and DFT didn't calculate them, so one may still be lower."]}, "run_times": {"this_property": ["Our DFT code, r²SCAN single point (14 atoms, 4×4×4 k-mesh): 2 s on 4 vCPUs (AMD EPYC).", "Our DFT code, HSE06 single point (14 atoms, 4×4×4 k-mesh): 8 s on 16 vCPUs (AMD EPYC).", "Our DFT code, r²SCAN single point with band energies (14 atoms, 5×5×5 k-mesh, bands at 4 k-points): 2 s on 4 vCPUs (AMD EPYC).", "Our DFT code, r²SCAN DFPT Γ-point phonons, permittivity and Born charges with their ground state (14 atoms, 4×4×4 k-mesh, 4×4×4 k-mesh for the field's response in a reduced basis): 1.7 min on 16 vCPUs (Intel Xeon).", "pydefect, finite-size charge corrections, 8 runs: 1 to 2 s each on 4 vCPUs, summing to 15 s.", "Its runs, timed or not, include those on the perfect crystal, and the semilocal search for the defect's structures."]}}